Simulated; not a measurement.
{"material": "amorphous B₀.₈Sc₀.₂O₁.₅ on Ge", "family": "amorphous insulators on silicon, germanium and other cubic channels", "design": {"channel": "Ge", "host": "B", "guest": "Sc", "share": 0.2, "nitrogen": 0}, "what": "one periodic stack of amorphous B₀.₈Sc₀.₂O₁.₅ and Ge(001), with two interfaces", "formula": "Sc12B48Ge88O106", "method": "A stack is periodic, with two abrupt interfaces on Ge(001), and has no native oxide, interlayer, hydrogen or fixed charge. The insulator has just enough extra anions to take the electrons of the faces' cut bonds. The insulator was melted and quenched between the faces by the learned potential PET-MAD, with every mass set to 25 u, under restraints that keep the channel whole, its back bonds free of anions, the anions apart and the film unpolarised. Then r²SCAN relaxed it for up to about eight steps at one k-point, with the channel's inner planes held, and lined up the two sides by the potentials at their atoms. The insulator's edges are medians over 6 cells of the glass alone, which PET-MAD quenched and r²SCAN relaxed. They are from PBE0 with 1/ε∞ of exact exchange, in one snapshot of PET-MAD's zero-point and 300 K vibrations. The channel's edges are HSE06's at r²SCAN's lattice, with the valence edge raised as spin–orbit coupling raises r²SCAN's. The code is our DFT code, but for the channel's lattice and spin–orbit shift and the glass's ε∞, which are VASP's.", "check_against_measurements": {"summary": "This method failed its check, against internal photoemission from one group on 12 channels and photoemission from seven groups on silicon. Between channels, a change in the insulator's conduction edge over the channel's valence edge was 0.68 eV off (root mean square), where 0.5 was allowed and predicting no change gives 0.70. A change of insulator was 0.69 eV off for electrons, against 0.64, and 0.87 for holes, against 0.92. Without silica, both were about twice as far off as predicting no change. Against internal photoemission, the conduction edges of insulators other than silica lay 0.5 eV too low on silicon, on average, and 0.5 eV too high on germanium. Barriers for holes were 0.7 eV too high on average, and Al₂O₃'s and HfO₂'s on silicon 0.9 to 2.3 eV too high. Nine of the alloy channels weren't compared, SiGe among them. The channel's gap, which the barrier for electrons subtracts, is unchecked, as are the density, the permittivity and the bonds.", "properties": {}}, "caveats": ["The potential feels no long-range field, and it sets where the ions near the interface end up, and so the interface's dipole. Melting eight pairs again in r²SCAN moved their mean barriers by up to 0.7 eV, and the standard errors leave that out.", "A stack has a gap if r²SCAN gives it over 0.3 eV at its one k-point. The others are averaged in, and the mean is unsound if they are the majority.", "By our own rule, a cell is partly crystallised if its cations' strongest Bragg peak is over half a perfect crystal's. Glassy ones have 0.15 to 0.4 of it, and some lie between.", "The hybrid's gaps of these glasses can miss those of real films by about 2 eV either way. Silica's is 9.9 eV against a measured 8.9 (Afanas'ev and Stesmans, 2000)."], "this_stack": {"electron_barrier_ev": 5.388, "hole_barrier_ev": 2.776, "r2scan_gap_at_one_k_point_ev": 0.367}, "mean_of_all_stacks": {"electron_barrier_ev": 4.499, "hole_barrier_ev": 3.667, "percent_with_a_gap": 80.0}, "partly_crystallised": false, "strongest_bragg_peak_of_the_cations": 0.159, "mean_atom_of_the_channel_faces": {"bonds_to_insulator_anions": 1.938, "bonds_to_insulator_cations": 0.0, "bonds_along_the_face": 0.0, "share_with_under_four_bonds": 0.062}, "largest_force_left_ev_angstrom": 0.477, "quench_ps": 14.1, "structure_from_learned_potential": {"lattice_angstrom": [[11.361, 0.0, 0.0], [0.0, 11.361, 0.0], [0.0, 0.0, 33.672]], "sites_fractional": [["Ge", 0.0035, 0.0262, 0.4307], ["Ge", 0.2249, 0.2351, 0.419], ["Ge", 0.0277, 0.5153, 0.4193], ["Ge", 0.2182, 0.7474, 0.4186], ["Ge", 0.535, 0.0336, 0.4241], ["Ge", 0.7466, 0.2401, 0.4133], ["Ge", 0.5286, 0.5332, 0.4226], ["Ge", 0.746, 0.7379, 0.4213], ["Ge", 0.1262, 0.3738, 0.3761], ["Ge", 0.379, 0.1271, 0.3817], ["Ge", 0.1102, 0.8932, 0.3794], ["Ge", 0.3779, 0.6381, 0.3832], ["Ge", 0.6255, 0.3851, 0.3789], ["Ge", 0.8847, 0.1223, 0.3765], ["Ge", 0.6328, 0.8819, 0.3818], ["Ge", 0.8809, 0.6256, 0.3793], ["Ge", 0.0007, 0.2524, 0.3356], ["Ge", 0.2533, 0.0015, 0.3386], ["Ge", 0.002, 0.7542, 0.3374], ["Ge", 0.2574, 0.5057, 0.339], ["Ge", 0.5001, 0.2543, 0.3384], ["Ge", 0.7532, 0.0014, 0.3372], ["Ge", 0.5035, 0.7568, 0.3395], ["Ge", 0.7538, 0.5028, 0.3373], ["Ge", 0.125, 0.125, 0.2952], ["Ge", 0.375, 0.375, 0.2952], ["Ge", 0.125, 0.625, 0.2952], ["Ge", 0.375, 0.875, 0.2952], ["Ge", 0.625, 0.125, 0.2952], ["Ge", 0.875, 0.375, 0.2952], ["Ge", 0.625, 0.625, 0.2952], ["Ge", 0.875, 0.875, 0.2952], ["Ge", 0.0, 0.0, 0.253], ["Ge", 0.25, 0.25, 0.253], ["Ge", 0.0, 0.5, 0.253], ["Ge", 0.25, 0.75, 0.253], ["Ge", 0.5, 0.0, 0.253], ["Ge", 0.75, 0.25, 0.253], ["Ge", 0.5, 0.5, 0.253], ["Ge", 0.75, 0.75, 0.253], ["Ge", 0.125, 0.375, 0.2109], ["Ge", 0.375, 0.125, 0.2109], ["Ge", 0.125, 0.875, 0.2109], ["Ge", 0.375, 0.625, 0.2109], ["Ge", 0.625, 0.375, 0.2109], ["Ge", 0.875, 0.125, 0.2109], ["Ge", 0.625, 0.875, 0.2109], ["Ge", 0.875, 0.625, 0.2109], ["Ge", 0.0, 0.25, 0.1687], ["Ge", 0.25, 0.0, 0.1687], ["Ge", 0.0, 0.75, 0.1687], ["Ge", 0.25, 0.5, 0.1687], ["Ge", 0.5, 0.25, 0.1687], ["Ge", 0.75, 0.0, 0.1687], ["Ge", 0.5, 0.75, 0.1687], ["Ge", 0.75, 0.5, 0.1687], ["Ge", 0.125, 0.125, 0.1265], ["Ge", 0.375, 0.375, 0.1265], ["Ge", 0.125, 0.625, 0.1265], ["Ge", 0.375, 0.875, 0.1265], ["Ge", 0.625, 0.125, 0.1265], ["Ge", 0.875, 0.375, 0.1265], ["Ge", 0.625, 0.625, 0.1265], ["Ge", 0.875, 0.875, 0.1265], ["Ge", 0.0027, 0.9984, 0.0813], ["Ge", 0.251, 0.2492, 0.082], ["Ge", 0.001, 0.5039, 0.0845], ["Ge", 0.2504, 0.7489, 0.0848], ["Ge", 0.5007, 0.0004, 0.086], ["Ge", 0.756, 0.2409, 0.0853], ["Ge", 0.5014, 0.4965, 0.0838], ["Ge", 0.7521, 0.7504, 0.0834], ["Ge", 0.1224, 0.3798, 0.0417], ["Ge", 0.3904, 0.1288, 0.0421], ["Ge", 0.1291, 0.8691, 0.0404], ["Ge", 0.377, 0.6259, 0.0433], ["Ge", 0.6216, 0.3563, 0.0459], ["Ge", 0.8766, 0.1237, 0.0383], ["Ge", 0.6213, 0.8753, 0.0444], ["Ge", 0.8815, 0.6305, 0.0411], ["Ge", 0.9669, 0.29, 0.0005], ["Ge", 0.2864, 0.9753, 0.0055], ["Ge", 0.023, 0.7314, 0.9939], ["Ge", 0.2366, 0.5223, 0.0006], ["Ge", 0.5262, 0.2293, 0.9917], ["Ge", 0.7282, 0.0077, 0.0002], ["Ge", 0.4858, 0.7659, 0.0007], ["Ge", 0.7554, 0.4817, 0.0109], ["O", 0.0811, 0.6187, 0.7688], ["B", 0.6803, 0.6365, 0.723], ["Sc", 0.4533, 0.3653, 0.572], ["O", 0.6692, 0.0694, 0.7434], ["O", 0.0868, 0.7877, 0.8519], ["O", 0.9923, 0.7687, 0.9455], ["B", 0.653, 0.4042, 0.6355], ["O", 0.8396, 0.2257, 0.5793], ["O", 0.099, 0.154, 0.64], ["O", 0.447, 0.848, 0.6778], ["O", 0.5548, 0.7246, 0.9559], ["O", 0.1185, 0.8681, 0.74], ["O", 0.7698, 0.2362, 0.7694], ["B", 0.3841, 0.8717, 0.5696], ["B", 0.0124, 0.4548, 0.8689], ["B", 0.3811, 0.5104, 0.8042], ["B", 0.4229, 0.9369, 0.652], ["B", 0.3924, 0.5336, 0.6846], ["O", 0.5023, 0.0031, 0.4746], ["B", 0.5474, 0.9928, 0.5977], ["B", 0.807, 0.5618, 0.6168], ["O", 0.2491, 0.1815, 0.8169], ["O", 0.3249, 0.3081, 0.5286], ["B", 0.8612, 0.58, 0.8428], ["O", 0.9539, 0.2432, 0.707], ["O", 0.8602, 0.3989, 0.5135], ["B", 0.0982, 0.228, 0.6077], ["Sc", 0.4294, 0.244, 0.8145], ["O", 0.9173, 0.6156, 0.808], ["Sc", 0.0204, 0.7679, 0.7924], ["O", 0.6602, 0.4218, 0.6764], ["O", 0.3708, 0.1609, 0.4795], ["O", 0.8909, 0.0371, 0.6053], ["O", 0.7624, 0.6992, 0.7423], ["B", 0.1246, 0.8979, 0.8627], ["O", 0.6355, 0.1184, 0.9803], ["Sc", 0.9206, 0.3997, 0.583], ["O", 0.1489, 0.6096, 0.4241], ["O", 0.1331, 0.6226, 0.9791], ["O", 0.632, 0.0691, 0.5827], ["O", 0.497, 0.9153, 0.5718], ["Sc", 0.0971, 0.1942, 0.8541], ["O", 0.359, 0.1196, 0.9188], ["B", 0.6414, 0.6537, 0.6496], ["O", 0.0635, 0.3476, 0.6135], ["B", 0.7747, 0.9108, 0.9211], ["Sc", 0.1347, 0.2182, 0.6979], ["B", 0.1681, 0.9806, 0.7381], ["O", 0.0466, 0.8593, 0.672], ["O", 0.5089, 0.1364, 0.5308], ["O", 0.5655, 0.3526, 0.6169], ["O", 0.4559, 0.2443, 0.872], ["Sc", 0.9641, 0.9768, 0.5552], ["B", 0.0325, 0.8415, 0.71], ["O", 0.9404, 0.9256, 0.799], ["B", 0.8575, 0.1474, 0.6124], ["B", 0.7442, 0.7013, 0.8927], ["B", 0.9068, 0.078, 0.9155], ["O", 0.8342, 0.2942, 0.4535], ["B", 0.4353, 0.5669, 0.8724], ["O", 0.7829, 0.6599, 0.857], ["O", 0.0488, 0.2687, 0.9578], ["O", 0.7121, 0.6255, 0.9222], ["O", 0.915, 0.1154, 0.5238], ["Sc", 0.1111, 0.6883, 0.9082], ["O", 0.9782, 0.1348, 0.8113], ["O", 0.0723, 0.5357, 0.8904], ["O", 0.7596, 0.9063, 0.9617], ["O", 0.3757, 0.6543, 0.6832], ["B", 0.3069, 0.8234, 0.8895], ["O", 0.6294, 0.6456, 0.4369], ["B", 0.1986, 0.1464, 0.7818], ["O", 0.5088, 0.6619, 0.8674], ["B", 0.6376, 0.6373, 0.9533], ["O", 0.217, 0.0409, 0.9652], ["B", 0.3177, 0.2649, 0.492], ["B", 0.7526, 0.0158, 0.7219], ["O", 0.7126, 0.1692, 0.5267], ["O", 0.2741, 0.3031, 0.6826], ["O", 0.3402, 0.5022, 0.5731], ["O", 0.8568, 0.3915, 0.9841], ["O", 0.7445, 0.8207, 0.897], ["B", 0.4609, 0.0979, 0.4961], ["O", 0.8393, 0.0706, 0.7007], ["O", 0.2532, 0.3192, 0.4624], ["O", 0.5675, 0.4183, 0.532], ["O", 0.7491, 0.8946, 0.7198], ["O", 0.5211, 0.9954, 0.6366], ["B", 0.1909, 0.93, 0.5501], ["O", 0.6446, 0.5578, 0.9839], ["O", 0.0134, 0.7847, 0.4739], ["O", 0.4008, 0.3999, 0.7942], ["B", 0.9952, 0.5459, 0.7812], ["O", 0.7534, 0.448, 0.6146], ["O", 0.1255, 0.9399, 0.5834], ["Sc", 0.1987, 0.3728, 0.5665], ["O", 0.2224, 0.8042, 0.4682], ["O", 0.1535, 0.1531, 0.9127], ["Sc", 0.3852, 0.6233, 0.6111], ["B", 0.814, 0.801, 0.7289], ["B", 0.3073, 0.3579, 0.6496], ["O", 0.3576, 0.3204, 0.9297], ["O", 0.9695, 0.4349, 0.7731], ["O", 0.3486, 0.7703, 0.5854], ["O", 0.6834, 0.419, 0.4735], ["O", 0.3871, 0.5983, 0.7757], ["O", 0.6508, 0.5268, 0.736], ["B", 0.8264, 0.1678, 0.5416], ["O", 0.3135, 0.3125, 0.6126], ["B", 0.9003, 0.8095, 0.4902], ["O", 0.9994, 0.4813, 0.4688], ["B", 0.4629, 0.758, 0.8478], ["B", 0.878, 0.1753, 0.6858], ["O", 0.8932, 0.4786, 0.8606], ["O", 0.804, 0.7915, 0.4657], ["Sc", 0.1451, 0.9793, 0.6437], ["O", 0.4338, 0.771, 0.7408], ["B", 0.5784, 0.4405, 0.4942], ["O", 0.9356, 0.7939, 0.7296], ["B", 0.7887, 0.369, 0.4812], ["O", 0.326, 0.5033, 0.9591], ["O", 0.8186, 0.0094, 0.9025], ["O", 0.1353, 0.2202, 0.7583], ["B", 0.0388, 0.1708, 0.9327], ["B", 0.9857, 0.0159, 0.8182], ["O", 0.0678, 0.9992, 0.8508], ["O", 0.3082, 0.9369, 0.5457], ["B", 0.6697, 0.1714, 0.7673], ["O", 0.8856, 0.85, 0.5266], ["O", 0.9754, 0.067, 0.9491], ["O", 0.2097, 0.0262, 0.7729], ["O", 0.7578, 0.6509, 0.6378], ["O", 0.8478, 0.2071, 0.6475], ["O", 0.3145, 0.9667, 0.6411], ["O", 0.1175, 0.9154, 0.5164], ["B", 0.3945, 0.2298, 0.9046], ["O", 0.1224, 0.1295, 0.4351], ["O", 0.355, 0.5409, 0.8435], ["B", 0.4287, 0.7095, 0.7755], ["O", 0.4691, 0.7703, 0.8077], ["O", 0.4721, 0.471, 0.705], ["O", 0.4871, 0.4796, 0.4697], ["O", 0.2818, 0.7218, 0.9075], ["O", 0.6396, 0.1456, 0.4346], ["O", 0.909, 0.5654, 0.5972], ["O", 0.3833, 0.8715, 0.9832], ["O", 0.1315, 0.2033, 0.5705], ["O", 0.4507, 0.4961, 0.9047], ["O", 0.5681, 0.1946, 0.7867], ["B", 0.1185, 0.8317, 0.4864], ["B", 0.6201, 0.1215, 0.5466], ["B", 0.9761, 0.4387, 0.5053], ["O", 0.1673, 0.0419, 0.7039], ["Sc", 0.9368, 0.2674, 0.7689], ["B", 0.4226, 0.7557, 0.7013], ["O", 0.3287, 0.4834, 0.654], ["O", 0.5529, 0.6288, 0.6247], ["O", 0.6225, 0.6792, 0.6894], ["O", 0.9527, 0.1778, 0.8973], ["B", 0.2476, 0.1017, 0.9321], ["O", 0.4076, 0.8457, 0.8684], ["B", 0.5923, 0.4687, 0.7057], ["O", 0.0476, 0.4363, 0.537], ["O", 0.0638, 0.3571, 0.8547], ["O", 0.2198, 0.9127, 0.887], ["B", 0.3765, 0.4383, 0.9297]]}, "structure_after_r2scan": {"lattice_angstrom": [[11.361, 0.0, 0.0], [0.0, 11.361, 0.0], [0.0, 0.0, 33.672]], "sites_fractional": [["Ge", 0.0018, 0.0312, 0.4423], ["Ge", 0.2258, 0.234, 0.4205], ["Ge", 0.0182, 0.5092, 0.4211], ["Ge", 0.2089, 0.7411, 0.4204], ["Ge", 0.5285, 0.0241, 0.4214], ["Ge", 0.7452, 0.2253, 0.4133], ["Ge", 0.5263, 0.522, 0.4232], ["Ge", 0.7367, 0.7329, 0.4206], ["Ge", 0.1202, 0.3692, 0.378], ["Ge", 0.3741, 0.1244, 0.3816], ["Ge", 0.1014, 0.8942, 0.3805], ["Ge", 0.3739, 0.6307, 0.3831], ["Ge", 0.6267, 0.3772, 0.3781], ["Ge", 0.8898, 0.1051, 0.3769], ["Ge", 0.6276, 0.875, 0.3803], ["Ge", 0.8769, 0.6229, 0.3803], ["Ge", 0.9967, 0.2464, 0.3366], ["Ge", 0.2478, 0.9981, 0.3391], ["Ge", 0.0002, 0.7515, 0.3382], ["Ge", 0.2509, 0.501, 0.3395], ["Ge", 0.4977, 0.2499, 0.3383], ["Ge", 0.75, 0.9974, 0.3369], ["Ge", 0.4985, 0.7512, 0.339], ["Ge", 0.7523, 0.5006, 0.3374], ["Ge", 0.125, 0.125, 0.2952], ["Ge", 0.375, 0.375, 0.2952], ["Ge", 0.125, 0.625, 0.2952], ["Ge", 0.375, 0.875, 0.2952], ["Ge", 0.625, 0.125, 0.2952], ["Ge", 0.875, 0.375, 0.2952], ["Ge", 0.625, 0.625, 0.2952], ["Ge", 0.875, 0.875, 0.2952], ["Ge", 0.0, 0.0, 0.253], ["Ge", 0.25, 0.25, 0.253], ["Ge", 0.0, 0.5, 0.253], ["Ge", 0.25, 0.75, 0.253], ["Ge", 0.5, 0.0, 0.253], ["Ge", 0.75, 0.25, 0.253], ["Ge", 0.5, 0.5, 0.253], ["Ge", 0.75, 0.75, 0.253], ["Ge", 0.125, 0.375, 0.2109], ["Ge", 0.375, 0.125, 0.2109], ["Ge", 0.125, 0.875, 0.2109], ["Ge", 0.375, 0.625, 0.2109], ["Ge", 0.625, 0.375, 0.2109], ["Ge", 0.875, 0.125, 0.2109], ["Ge", 0.625, 0.875, 0.2109], ["Ge", 0.875, 0.625, 0.2109], ["Ge", 0.0, 0.25, 0.1687], ["Ge", 0.25, 0.0, 0.1687], ["Ge", 0.0, 0.75, 0.1687], ["Ge", 0.25, 0.5, 0.1687], ["Ge", 0.5, 0.25, 0.1687], ["Ge", 0.75, 0.0, 0.1687], ["Ge", 0.5, 0.75, 0.1687], ["Ge", 0.75, 0.5, 0.1687], ["Ge", 0.125, 0.125, 0.1265], ["Ge", 0.375, 0.375, 0.1265], ["Ge", 0.125, 0.625, 0.1265], ["Ge", 0.375, 0.875, 0.1265], ["Ge", 0.625, 0.125, 0.1265], ["Ge", 0.875, 0.375, 0.1265], ["Ge", 0.625, 0.625, 0.1265], ["Ge", 0.875, 0.875, 0.1265], ["Ge", 0.9983, 0.0006, 0.0815], ["Ge", 0.2455, 0.2534, 0.0835], ["Ge", 0.9979, 0.5069, 0.0853], ["Ge", 0.2506, 0.7479, 0.0852], ["Ge", 0.4967, 0.0047, 0.0855], ["Ge", 0.7515, 0.2427, 0.0844], ["Ge", 0.4983, 0.5, 0.0844], ["Ge", 0.7508, 0.7536, 0.0834], ["Ge", 0.1188, 0.3833, 0.043], ["Ge", 0.369, 0.1248, 0.0417], ["Ge", 0.1231, 0.8648, 0.042], ["Ge", 0.3786, 0.628, 0.0421], ["Ge", 0.6226, 0.3693, 0.045], ["Ge", 0.8731, 0.1285, 0.0368], ["Ge", 0.6207, 0.8817, 0.0441], ["Ge", 0.8804, 0.6325, 0.0407], ["Ge", 0.9688, 0.2931, 0.0011], ["Ge", 0.275, 0.9651, 0.0052], ["Ge", 0.0258, 0.7281, 0.9943], ["Ge", 0.2353, 0.5203, 0.0028], ["Ge", 0.5115, 0.2336, 0.0003], ["Ge", 0.7144, 0.0241, 0.9996], ["Ge", 0.4871, 0.7716, 0.0014], ["Ge", 0.7599, 0.4853, 0.0083], ["O", 0.0743, 0.613, 0.769], ["B", 0.6817, 0.6162, 0.7178], ["Sc", 0.4466, 0.3425, 0.5736], ["O", 0.6637, 0.0463, 0.7572], ["O", 0.0925, 0.7918, 0.8527], ["O", 0.9966, 0.771, 0.9465], ["B", 0.6476, 0.3748, 0.6348], ["O", 0.8393, 0.1856, 0.58], ["O", 0.0912, 0.1282, 0.6404], ["O", 0.4345, 0.8379, 0.6877], ["O", 0.5606, 0.7325, 0.9573], ["O", 0.1223, 0.8552, 0.7424], ["O", 0.7583, 0.2268, 0.7742], ["B", 0.3624, 0.8483, 0.5688], ["B", 0.0114, 0.4594, 0.8695], ["B", 0.3751, 0.4996, 0.814], ["B", 0.4236, 0.9037, 0.6539], ["B", 0.3866, 0.5185, 0.6857], ["O", 0.496, 0.9837, 0.471], ["B", 0.5406, 0.9478, 0.595], ["B", 0.7982, 0.5323, 0.6124], ["O", 0.2412, 0.177, 0.8171], ["O", 0.3218, 0.2791, 0.5314], ["B", 0.8621, 0.5864, 0.8447], ["O", 0.9355, 0.2154, 0.7095], ["O", 0.8562, 0.377, 0.5143], ["B", 0.0919, 0.202, 0.608], ["Sc", 0.4198, 0.2309, 0.8219], ["O", 0.9115, 0.6161, 0.8084], ["Sc", 0.0213, 0.7649, 0.7936], ["O", 0.6523, 0.4007, 0.6749], ["O", 0.3708, 0.1461, 0.4783], ["O", 0.8696, 0.9979, 0.6105], ["O", 0.7737, 0.6716, 0.7347], ["B", 0.1312, 0.9034, 0.862], ["O", 0.6132, 0.1325, 0.9799], ["Sc", 0.9119, 0.3658, 0.5819], ["O", 0.1413, 0.6027, 0.4222], ["O", 0.137, 0.6197, 0.9792], ["O", 0.626, 0.024, 0.5804], ["O", 0.4773, 0.8864, 0.5679], ["Sc", 0.0944, 0.1993, 0.8549], ["O", 0.3556, 0.1172, 0.9354], ["B", 0.6334, 0.6303, 0.645], ["O", 0.054, 0.3209, 0.6134], ["B", 0.7643, 0.9334, 0.9201], ["Sc", 0.1171, 0.2009, 0.6978], ["B", 0.1689, 0.9688, 0.7397], ["O", 0.0529, 0.8361, 0.6743], ["O", 0.5049, 0.1044, 0.5297], ["O", 0.5625, 0.318, 0.6164], ["O", 0.4284, 0.2379, 0.8819], ["Sc", 0.9365, 0.9124, 0.5641], ["B", 0.0358, 0.8264, 0.7125], ["O", 0.9452, 0.9263, 0.7999], ["B", 0.8474, 0.1119, 0.615], ["B", 0.7569, 0.7205, 0.8953], ["B", 0.8998, 0.0946, 0.9159], ["O", 0.8324, 0.2723, 0.4547], ["B", 0.446, 0.5557, 0.8823], ["O", 0.7944, 0.674, 0.8605], ["O", 0.0583, 0.2656, 0.9604], ["O", 0.7344, 0.6501, 0.9275], ["O", 0.9014, 0.0496, 0.5294], ["Sc", 0.113, 0.6929, 0.9079], ["O", 0.9712, 0.1362, 0.8142], ["O", 0.0717, 0.5408, 0.8907], ["O", 0.7416, 0.9265, 0.9601], ["O", 0.3747, 0.6388, 0.6867], ["B", 0.3136, 0.8233, 0.8867], ["O", 0.6283, 0.632, 0.4364], ["B", 0.1918, 0.1386, 0.7819], ["O", 0.5165, 0.652, 0.8789], ["B", 0.6471, 0.649, 0.9547], ["O", 0.1954, 0.0162, 0.9641], ["B", 0.3176, 0.2466, 0.4935], ["B", 0.7371, 0.9959, 0.7309], ["O", 0.7097, 0.1342, 0.5278], ["O", 0.2498, 0.2968, 0.6836], ["O", 0.3329, 0.4805, 0.5726], ["O", 0.8572, 0.3898, 0.9822], ["O", 0.7472, 0.8405, 0.8958], ["B", 0.4569, 0.0761, 0.4943], ["O", 0.8027, 0.054, 0.7033], ["O", 0.2555, 0.3099, 0.4652], ["O", 0.5579, 0.3908, 0.5314], ["O", 0.7393, 0.8746, 0.7294], ["O", 0.5277, 0.9347, 0.6348], ["B", 0.1683, 0.9029, 0.5534], ["O", 0.6452, 0.5587, 0.9821], ["O", 0.9939, 0.7691, 0.4721], ["O", 0.3912, 0.388, 0.8045], ["B", 0.9865, 0.5424, 0.7812], ["O", 0.7478, 0.4171, 0.6133], ["O", 0.1071, 0.9109, 0.5877], ["Sc", 0.1924, 0.3497, 0.5676], ["O", 0.2043, 0.791, 0.4704], ["O", 0.1558, 0.1498, 0.9138], ["Sc", 0.3713, 0.6026, 0.6103], ["B", 0.8132, 0.7839, 0.7302], ["B", 0.2929, 0.3463, 0.651], ["O", 0.4425, 0.299, 0.9507], ["O", 0.9568, 0.4316, 0.7737], ["O", 0.3255, 0.7483, 0.5854], ["O", 0.6791, 0.3955, 0.474], ["O", 0.3715, 0.5855, 0.7849], ["O", 0.6452, 0.5111, 0.733], ["B", 0.8205, 0.1202, 0.5444], ["O", 0.3057, 0.2968, 0.6148], ["B", 0.8817, 0.7823, 0.4908], ["O", 0.9873, 0.4797, 0.471], ["B", 0.4788, 0.7359, 0.8515], ["B", 0.8566, 0.1499, 0.6881], ["O", 0.8915, 0.4838, 0.8623], ["O", 0.787, 0.7929, 0.465], ["Sc", 0.1506, 0.9574, 0.6461], ["O", 0.4612, 0.7329, 0.7453], ["B", 0.5731, 0.4182, 0.4941], ["O", 0.9351, 0.7924, 0.7326], ["B", 0.7847, 0.3472, 0.4822], ["O", 0.3137, 0.4621, 0.9617], ["O", 0.8045, 0.036, 0.9029], ["O", 0.1243, 0.2078, 0.7584], ["B", 0.0395, 0.1726, 0.9335], ["B", 0.9846, 0.0171, 0.8201], ["O", 0.0664, 0.0025, 0.8529], ["O", 0.2842, 0.917, 0.5472], ["B", 0.6622, 0.1561, 0.7763], ["O", 0.8676, 0.7891, 0.5296], ["O", 0.9689, 0.0724, 0.9486], ["O", 0.2082, 0.0187, 0.7741], ["O", 0.7468, 0.6252, 0.6303], ["O", 0.8375, 0.1782, 0.6486], ["O", 0.3193, 0.9408, 0.6403], ["O", 0.0908, 0.8774, 0.5217], ["B", 0.4092, 0.2129, 0.9185], ["O", 0.121, 0.129, 0.436], ["O", 0.3638, 0.5318, 0.8543], ["B", 0.4445, 0.6793, 0.7808], ["O", 0.5058, 0.7246, 0.8125], ["O", 0.4647, 0.4486, 0.7044], ["O", 0.4852, 0.4644, 0.4695], ["O", 0.2828, 0.7318, 0.9093], ["O", 0.633, 0.1357, 0.4327], ["O", 0.9005, 0.534, 0.5926], ["O", 0.3834, 0.8746, 0.9834], ["O", 0.1305, 0.1791, 0.5713], ["O", 0.4665, 0.4797, 0.9141], ["O", 0.5616, 0.182, 0.7966], ["B", 0.0975, 0.8093, 0.4881], ["B", 0.6145, 0.0843, 0.5457], ["B", 0.9706, 0.4227, 0.506], ["O", 0.167, 0.0277, 0.705], ["Sc", 0.9238, 0.2622, 0.7702], ["B", 0.4271, 0.7342, 0.7066], ["O", 0.3195, 0.4713, 0.6549], ["O", 0.5394, 0.6042, 0.6226], ["O", 0.6232, 0.66, 0.6847], ["O", 0.9543, 0.1915, 0.899], ["B", 0.238, 0.0911, 0.9362], ["O", 0.4135, 0.8303, 0.8638], ["B", 0.585, 0.4489, 0.7042], ["O", 0.0453, 0.4105, 0.5363], ["O", 0.0634, 0.3625, 0.8548], ["O", 0.2351, 0.9198, 0.8817], ["B", 0.4066, 0.4213, 0.9417]]}, "definitions": "The barrier for holes is the channel's valence edge less the insulator's, and that for electrons is the insulator's conduction edge less the channel's. By our own rule, the glass's valence edge passes over one filled level for every 20 anions, which in oxides usually puts it 0.2 to 0.7 eV under the highest, and with nitrogen can put it further. Its conduction edge passes over up to as many empty levels that are spread over fewer than ten atoms.", "run_times": ["r²SCAN and HSE06 on the channel's crystal in our DFT code (8 atoms): 44 s on 16 vCPUs (Intel Xeon).", "melt, quench and vibrations of the glass with PET-MAD, 6 runs (125 atoms): 2,431 to 2,560 s each on 4 vCPUs (AMD EPYC).", "r²SCAN relaxation of the glass in our DFT code, 6 runs (125 atoms): 290 to 943 s each on 16 vCPUs (AMD EPYC).", "levels of the glass in our DFT code, once with HSE06 and twice with dielectric-dependent PBE0, 6 runs (125 atoms): 259 to 428 s each on 16 vCPUs (AMD EPYC, Intel Xeon).", "melt and quench of the insulator on the channel with PET-MAD, 10 runs (254 atoms): 659 to 2,481 s each on 16 vCPUs (AMD EPYC, Intel Xeon).", "r²SCAN relaxation of the stack in our DFT code, 10 runs (254 atoms): 330 to 753 s each on 16 vCPUs (AMD EPYC, Intel Xeon)."]}